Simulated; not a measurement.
{"formula": "AgInF5", "space_group": "Immm", "property": "electric field gradients and quadrupole couplings", "method": {"name": "r²SCAN", "program": "dft", "known_error": "In our tests on 74 crystals, none a known magnet or with a U, 83 quadrupole couplings lay typically 10% from the measured ones, but small ones can be far off, and in four salts with nearly degenerate d orbitals Fe's Mössbauer splittings were mostly 1.6 to 3 times too large."}, "notes": ["The gradients are for atoms at rest. Vzz is the tensor's principal value of largest size. A coupling is the size of eQVzz/h, for the isotope's tabulated quadrupole moment Q (Stone, IAEA, INDC(NDS)-0833, 2021). A site's number counts its element's sites in the structure's order.", "Spin–orbit coupling is left out, which can move the gradients at and beside In. In our tests it moved some heavy elements' by next to nothing, and Bi's in Bi₂Se₃ by over half.", "The gradients are those of the magnetic state, whose order, uneven filling of the orbitals or slight distortion can give a site a gradient or an asymmetry that the structure's symmetry forbids. Where it makes a site's atoms differ, the largest is given. An NQR line leaves out the hyperfine field of that order, which would split it.", "The remaining notes are on the crystal's structure and ground state.", "r²SCAN can choose the wrong magnetic order, or give one to a crystal that really has none."], "caution": "Some of these results are doubtful; see the notes after them.", "values": {"sites": {"Ag": {"Vzz_1e21_V_per_m2": 16.4, "asymmetry": 0.38}, "In": {"Vzz_1e21_V_per_m2": -5.27, "asymmetry": 0.87, "Vzz_axis": "along b (towards a neighbouring F)", "isotope": "115In", "quadrupole_coupling_size_MHz": 98.4, "highest_NQR_line_MHz": 15.4}, "F1": {"Vzz_1e21_V_per_m2": 12.9, "asymmetry": 0.12}, "F2": {"Vzz_1e21_V_per_m2": -8.9, "asymmetry": 0.55}, "F3": {"Vzz_1e21_V_per_m2": 18.5, "asymmetry": 0.02}}}, "structure": {"cell": {"a": 4.082, "b": 6.689, "c": 8.209}, "sites": [["Ag", "2a", 0, 0, 0], ["In", "2c", 0.5, 0.5, 0], ["F", "2d", 0.5, 0, 0.5], ["F", "4h", 0, 0.307, 0.5], ["F", "4i", 0, 0, 0.2462]], "relaxed_in": "r²SCAN", "starting_structure": "a calculated one from the Alexandria database"}, "ground_state": {"method": "r²SCAN", "program": "dft", "energy_above_hull_meV_per_atom": 74, "magnetic_order": "antiferromagnetic"}, "notes_on_the_results": {"notes": ["By Löwdin's projections, In's p orbital along the axis of Vzz holds 0.32 electrons, and the two across it 0.31 each on average. These counts move charge from anions to cations, so they compare only between sites with like neighbours, and to about 0.03 electron. In our tests an imbalance of under 0.2 electron followed the gradient poorly.", "Where the asymmetry is near 1, Vzz's sign and axis say little.", "The remaining notes are on the crystal's structure and ground state.", "Without a U, the gap in r²SCAN of a compound with moments on an open d shell can be several times too narrow."]}, "run_times": {"this_property": ["r²SCAN single point with electric field gradients (14 atoms, 180 k-points, spin-polarised): 15 s on 16 vCPUs (AMD EPYC).", "r²SCAN single point (14 atoms, 180 k-points, spin-polarised): 19 s on 16 vCPUs (AMD EPYC).", "Together these used 9.1 vCPU-minutes."]}}